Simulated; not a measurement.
{"formula": "CaTiSiO5", "space_group": "C2/c", "property": "point defect", "of": {"defect": "Ti vacancy"}, "method": {"name": "HSE06 supercell at one k-point, with the atoms held where r²SCAN left them after a search in PBEsol, and corrected for its size", "program": "VASP 6.6.1, with our DFT code for the band gap and the permittivities, and pydefect 0.10.1 for the correction"}, "notes": ["Charges from +4 to −4 were calculated, in a supercell of 80 atoms whose images lie 9.9 Å apart. There, at one mean-value k-point, away from Γ, VASP relaxed 74 defect structures with PBEsol, and then, with r²SCAN, the best at each charge that the defect held. A relaxation stops, often at its first step in the second functional, once it is predicted to gain under 4 meV more in the first or 8 meV in the second, and that gain is counted. One that runs out of steps may have up to 50 meV left. The size correction (after Kumagai and Oba) uses a static permittivity of 13 to 191 by axis.", "At a charge of −2 or above, the vacancy's holes can bond the anions around it in many ways. So further starting structures brought those anions together, or moved one towards the empty site. The most promising new structures, if any, were also relaxed in r²SCAN, and count where it finds them clearly lower. A still lower one isn't ruled out.", "Only the nearest neighbours are listed, so longer bonds may be left out.", "The remaining notes are on the crystal's structure and ground state.", "A measured crystal that otherwise matches it is reported with a distortion to a lower symmetry, which the calculated one lacks.", "In a wide-gap oxide of Ti, V, Nb, Ta, Mo or W, the gap in r²SCAN is typically 0 to 15% below the measured edge of absorption, by our tests."], "caution": "Some of these results are doubtful; see the notes after them.", "structure": {"cell": {"a": 6.574, "b": 8.697, "c": 7.038, "beta": 113.81}, "sites": [["Ca", "4e", 0, 0.3296, 0.25], ["Ti", "4a", 0, 0, 0], ["Si", "4e", 0, 0.681, 0.25], ["O", "4e", 0, 0.0702, 0.25], ["O", "8f", 0.1013, 0.2125, 0.6169], ["O", "8f", 0.1853, 0.4352, 0.9102]], "relaxed_in": "r²SCAN", "starting_structure": "a calculated one from the Materials Project"}, "values": {"host_band_gap_eV": 4.69, "stable_charges": null, "transition_levels": [{"charges": "+4/+3", "above_valence_band_eV": 0.82, "below_conduction_band_eV": 3.86}, {"charges": "+3/+2", "above_valence_band_eV": 1.49, "below_conduction_band_eV": 3.2}, {"charges": "+2/+1", "above_valence_band_eV": 1.53, "below_conduction_band_eV": 3.15}, {"charges": "+1/-1", "above_valence_band_eV": 2.04, "below_conduction_band_eV": 2.65}, {"charges": "-1/-4", "above_valence_band_eV": null, "below_conduction_band_eV": null}]}, "ground_state": {"method": "r²SCAN", "program": "our DFT code", "energy_above_hull_meV_per_atom": 0, "magnetic_order": "none"}, "notes_on_the_results": {"notes": ["VASP then ran HSE06 on ten of the defect's structures and on the perfect cell, with the atoms held. Those are the states that were stable in r²SCAN or might become so, and the hybrid hasn't tested any other charge. The valence-band top is the perfect cell's highest level, moved by r²SCAN's step from its k-point to the true top, and the gap of 4.7 eV is HSE06's by our DFT code.", "The study in r²SCAN has these doubts. The closed shell at a charge of −2 came out unstable beside a stable open one, from whose structure it wasn't started. So a lower form or spin of it may have been missed, and its energy and levels aren't settled. That charge may be the lowest in mid-gap, so the energy there isn't settled. With the Fermi level at the valence-band top, Si on Ti's site and a distant vacancy of Si together cost 3.4 eV less, so there this vacancy may turn into such a pair. The hybrid ran only on its structures, so a level beside a charge of −2 isn't settled here either.", "A hybrid can put a charge's structures and spins in another order than r²SCAN does, and tends to favour bonds between anions. So any other one that r²SCAN had relaxed was to be repeated too, if by r²SCAN's differences of energy it would come within 0.2 eV of being stable in HSE06, or within 0.8 eV where it has more such bonds than r²SCAN's choice. That added three runs, at a charge of +4 and +3. For the charge of +3, a state with one more such bond lies 0.19 eV below the first one that HSE06 ran, and takes its place. r²SCAN had put it 0.08 eV above its own choice.", "As the Fermi level rises through the gap, the defect's charge seems to go from +4 to +3, then +2, then +1, then −1, then −4. (+4/+3) lies 0.82 eV above the valence-band top and 3.86 eV below the conduction-band bottom. (+3/+2) lies 1.49 eV above the valence-band top and 3.20 eV below the conduction-band bottom. (+2/+1) lies 1.53 eV above the valence-band top and 3.15 eV below the conduction-band bottom. (+1/−1) lies 2.04 eV above the valence-band top and 2.65 eV below the conduction-band bottom. It takes more than one electron at once, but there the charge 0 lies 0.08 eV higher, so near that a negative U isn't shown. (−1/−4) isn't settled, and came out 2.41 eV above the valence-band top and 2.27 eV below the conduction-band bottom. It takes more than one electron at once, but a charge between may be stable, so a negative U isn't shown.", "Counting from the valence-band top, the study from r²SCAN's energies, in the same gap, has (+4/+3) at 1.10 eV; (+3/+2) at 1.44 eV; (+2/+1) at 1.45 eV; (+1/0) at 1.99 eV; (0/−1) at 2.01 eV; (−1/−4) at 2.30 eV. Not all of that study's levels are settled.", "At a charge of −4, its 6 nearest O (at first 1.86 to 2.02 Å away) move by up to 0.4 Å outwards. At a charge of −1, with one unpaired electron and 97% of the atoms' spin on two O, one O atom nearby moves 1.0 Å, and then has 1 O at 1.32 Å, while 3 other O atoms move 0.5 to 0.7 Å. At a charge of +1, with one unpaired electron and 83% of the atoms' spin on two O, one O atom nearby moves 2.0 Å, into the empty site, and then has 1 O at 1.33 Å, while one other O atom moves 1.1 Å, and 3 atoms have between them formed 2 O–O bonds of 1.33 to 1.40 Å. At a charge of +2, one O atom nearby moves 1.8 Å, into the empty site, and then has 2 O at 1.35 to 1.62 Å, while one other O atom moves 1.3 Å, and 3 atoms have between them formed 2 O–O bonds of 1.35 to 1.41 Å. At a charge of +3, with one unpaired electron and 77% of the atoms' spin on two O, one O atom nearby moves 2.0 Å, into the empty site, and then has 2 O at 1.35 to 1.38 Å, while one other O atom moves 1.4 Å, and 5 atoms have between them formed 3 O–O bonds of 1.35 to 1.48 Å. At a charge of +4, one O atom nearby moves 1.9 Å, into the empty site, and then has 2 O at 1.32 Å, while 3 other O atoms move 1.0 to 1.3 Å, and 5 atoms have between them formed 3 O–O bonds of 1.31 to 1.48 Å.", "At a charge of 0, HSE06 leaves a force of 1.8 eV/Å, net of any in the perfect cell, on an atom of a localised state that misses being stable by 0.08 eV, so that state might gain up to some tenths of an eV by relaxing.", "The charge +2 is stable by only 0.02 eV, which is within this method's error, so it may not be stable at all. In the study in r²SCAN, the last hole at a charge of +4 is bound hardly more deeply, if at all, than one that traps itself in the perfect crystal, which gains 0.99 eV with its self-interaction avoided. So it may belong or pass to the host, and that charge may not be stable. In such a compound of Ti, HSE06's gap may be too wide as well as too narrow, and the levels' depths err with it.", "Separate calculations, on this crystal or similar ones, suggest that, at a charge of +4, +3, +2, +1, −2, −3 or −4, the vacancy may have a lower structure than this search found. So the values that this is estimated to change most aren't given, and others may be off by some tenths of an eV. The other values and notes are for the structures that were found, which may persist behind a barrier that wasn't calculated."], "on_the_method": {"known_error": "This sort of defect wasn't checked systematically, but donors' levels deeper than 0.1 eV were 0.3 eV from measured ones on average, and anion vacancies' 0.5 eV."}}, "run_times": {"this_property": ["Our DFT code, r²SCAN single point (16 atoms, 48 k-points): 8 s on 4 vCPUs (AMD EPYC).", "Our DFT code, HSE06 single point with band energies (16 atoms, 30 k-points, bands at 5 k-points): 61 s on 16 vCPUs (AMD EPYC).", "Our DFT code, r²SCAN single point with band energies (16 atoms, 120 k-points, bands at 4 k-points): 12 s on 4 vCPUs (AMD EPYC).", "Our DFT code, r²SCAN DFPT Γ-point phonons, permittivity and Born charges with their ground state (16 atoms, 48 k-points, further k-points of its own for the field's response): 27 s on 16 vCPUs (AMD EPYC).", "Our DFT code, r²SCAN DFPT Γ-point phonons with their ground state (16 atoms, 245 k-points): 56 s on 16 vCPUs (AMD EPYC).", "pydefect, finite-size charge corrections, 97 runs: 2 to 11 s each on 4 vCPUs, summing to 5.6 min.", "Its runs, timed or not, include those on the perfect crystal, and the semilocal search for the defect's structures."]}}